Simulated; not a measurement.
{"formula": "SrMg11Cu", "space_group": "C2/m", "property": "electric field gradients and quadrupole couplings", "method": {"name": "r²SCAN", "program": "dft", "known_error": "In our tests on 74 crystals, 83 quadrupole couplings of various elements lay typically 10% from the measured ones, and within 25% four times in five, though small ones can be far off."}, "notes": ["The gradients are for atoms at rest. Vzz is the tensor's principal value of largest size. A coupling is the size of eQVzz/h, for the isotope's tabulated quadrupole moment Q (Stone, IAEA, INDC(NDS)-0833, 2021). A site's number counts its element's sites in the structure's order."], "caution": "Some of these results are doubtful; see the notes after them.", "values": {"sites": {"Sr": {"Vzz_1e21_V_per_m2": 1.02, "asymmetry": 0.13, "isotope": "87Sr", "quadrupole_coupling_size_MHz": 7.55, "highest_NQR_line_MHz": 1.26}, "Mg1": {"Vzz_1e21_V_per_m2": -0.66, "asymmetry": 0.28, "isotope": "25Mg", "quadrupole_coupling_size_MHz": 3.16, "highest_NQR_line_MHz": 0.932}, "Mg2": {"Vzz_1e21_V_per_m2": 0.45, "asymmetry": 0.57, "isotope": "25Mg", "quadrupole_coupling_size_MHz": 2.17, "highest_NQR_line_MHz": 0.618}, "Mg3": {"Vzz_1e21_V_per_m2": -0.77, "asymmetry": 0.64, "isotope": "25Mg", "quadrupole_coupling_size_MHz": 3.69, "highest_NQR_line_MHz": 1.04}, "Mg4": {"Vzz_1e21_V_per_m2": 0.24, "asymmetry": 0.59, "isotope": "25Mg", "quadrupole_coupling_size_MHz": 1.18, "highest_NQR_line_MHz": 0.333}, "Cu": {"Vzz_1e21_V_per_m2": -0.79, "asymmetry": 0.42, "Vzz_axis": "at 63° to its shortest bond (to Mg)", "isotope": "63Cu", "quadrupole_coupling_size_MHz": 4.18, "highest_NQR_line_MHz": 2.15}}}, "structure": {"cell": {"a": 5.731, "b": 14.566, "c": 7.746, "beta": 109.87}, "sites": [["Sr", "2a", 0, 0, 0], ["Mg", "2c", 0, 0, 0.5], ["Mg", "4e", 0.25, 0.25, 0], ["Mg", "8j", 0.0976, 0.3946, 0.2281], ["Mg", "8j", 0.1798, 0.1732, 0.3604], ["Cu", "2d", 0, 0.5, 0.5]], "relaxed_in": "r²SCAN", "starting_structure": "a calculated one from the Alexandria database"}, "ground_state": {"method": "r²SCAN", "program": "dft", "energy_above_hull_meV_per_atom": 30, "magnetic_order": "none"}, "notes_on_the_results": {"notes": ["At Cu, a coarser mesh of k-points changes the gradient by 15%.", "By Löwdin's projections, Cu's d orbitals hold 9.86 electrons, and dxy + dx²−y² − (dxz + dyz)/2 − dz² is −0.01, with z along the axis of Vzz. These counts move charge from anions to cations, so they compare only between sites with like neighbours, and to about 0.03 electron. A positive imbalance makes Vzz more positive, but uneven p orbitals, which aren't counted, often outweigh it.", "At Sr, Mg1, Mg2, Mg3 and Mg4, a coarser mesh of k-points may change the gradient by up to a quarter, or by 0.04 × 10²¹ V/m² where it is small."]}, "run_times": {"this_property": ["r²SCAN single point with electric field gradients, 2 runs (13 atoms): 15 s (375 k-points) and 36 s (768 k-points) on 16 vCPUs (AMD EPYC).", "r²SCAN single point (13 atoms, 375 k-points): 24 s on 16 vCPUs (AMD EPYC).", "Together these used 20 vCPU-minutes."]}}